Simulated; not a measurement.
{"formula": "Sr3Mg2Cu2As4", "space_group": "P-3m1", "property": "point defect", "of": {"defect": "Mg on Sr's site", "site": ["Sr", "2c", 0, 0, 0.265]}, "method": {"name": "HSE06 supercell at one k-point, with the atoms held where r²SCAN left them after a search in PBEsol, and corrected for its size", "program": "VASP 6.6.1, with our DFT code for the band gap and the permittivities, and pydefect 0.10.1 for the correction"}, "notes": ["VASP then ran HSE06 on one of the defect's structures and on the perfect cell, with the atoms held. Those are the states that were stable in r²SCAN or might become so, and the hybrid hasn't tested any other charge. The valence-band top is the perfect cell's highest level, moved by r²SCAN's step from its k-point to the true top, and the gap of 1.0 eV is HSE06's by our DFT code.", "An electron that might trap itself beside it wasn't sought. Only the nearest neighbours are listed, so longer bonds may be left out."], "values": {"host_band_gap_eV": 1.0, "stable_charges": [0], "transition_levels": []}, "structure": {"cell": {"a": 4.317, "c": 15.979}, "sites": [["Sr", "1a", 0, 0, 0], ["Sr", "2c", 0, 0, 0.265], ["Mg", "2d", "1/3", "2/3", 0.4405], ["Cu", "2d", "1/3", "2/3", 0.867], ["As", "2d", "1/3", "2/3", 0.1325], ["As", "2d", "1/3", "2/3", 0.6113]], "relaxed_in": "r²SCAN", "starting_structure": "a calculated one from the Alexandria database"}, "ground_state": {"method": "r²SCAN", "program": "our DFT code", "energy_above_hull_meV_per_atom": 7, "magnetic_order": "none"}, "notes_on_the_results": {"notes": ["Charges from +2 to −2 were calculated, in a supercell of 77 atoms whose images lie 11.4 Å apart. There, at one mean-value k-point, away from Γ, VASP relaxed 16 defect structures with PBEsol, and then, with r²SCAN, the best at each charge that the defect held. A relaxation stops, often at its first step in the second functional, once it is predicted to gain under 4 meV more in the first or 8 meV in the second, and that gain is counted. One that runs out of steps may have up to 50 meV left. The size correction (after Kumagai and Oba) uses a static permittivity of 15.8 to 16.1 by axis. Of two sites it is on the one that is lowest at a charge of 0, by 0.02 eV in PBEsol. Its other charges were started only there, and on another site its levels may differ.", "The defect is neutral at every Fermi level, with no level found in the gap. No positive state was found to be stable in the gap. No negative state was found to be stable in the gap.", "Counting from the valence-band top, the study from r²SCAN's energies, in the same gap, has no level in the gap.", "At a charge of 0, it has 6 As at 3.07 to 3.23 Å, 3 Cu at 3.16 Å and 3 Mg at 3.72 to 3.75 Å, where Sr had 6 As at 3.18 to 3.27 Å, 3 Cu at 3.27 Å and 3 Mg at 3.75 Å.", "The remaining notes are on the crystal's structure and ground state.", "At its size, the gap in r²SCAN is typically 20 to 40% too narrow, by our tests, and can be under half the real one."], "on_the_method": {"known_error": "This sort of defect wasn't checked systematically, but donors' levels deeper than 0.1 eV were 0.3 eV from measured ones on average, and anion vacancies' 0.5 eV."}}, "run_times": {"this_property": ["Our DFT code, r²SCAN single point (11 atoms, 54 k-points): 9 s on 4 vCPUs (AMD EPYC).", "Our DFT code, HSE06 single point with band energies, 2 runs (11 atoms, 98 k-points, bands at 1 k-point): 71 to 73 s each on 16 vCPUs (AMD EPYC).", "Our DFT code, r²SCAN single point with band energies (11 atoms, 98 k-points, bands at 4 k-points): 9 s on 4 vCPUs (AMD EPYC).", "Our DFT code, r²SCAN DFPT Γ-point phonons, permittivity and Born charges with their ground state (11 atoms, 98 k-points, 242-point k-mesh for the density and further k-points of its own for the field's response): 2.4 min on 16 vCPUs (AMD EPYC).", "pydefect, finite-size charge corrections, 12 runs: 2 to 3 s each on 4 vCPUs (AMD EPYC), summing to 30 s.", "Its runs, timed or not, include those on the perfect crystal, and the semilocal search for the defect's structures."]}}